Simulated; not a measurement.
{"formula": "Ba4SrMn2O9", "space_group": "P321", "property": "magnetic ground state among collinear orders", "method": {"name": "r²SCAN+U (U = 1.7 eV on Mn)", "program": "dft", "known_error": "On oxides and halides with a U in our tests, it told rightly whether a magnet has a net moment or is an antiferromagnet in 158 of 184, missed measured ordered moments by 0.3 μB on average, and gave an order to 10 of 11 that really have none. Its competing phases and elements may have used any of our builds. Put on one zero, their energies agreed within 0.13 meV per atom in nine of ten, but about one magnetic run in fifty ended in another state."}, "notes": ["The moments are spins alone, and a site's is that within a sphere whose radius is about 0.4 of its atom's shortest bond.", "A label such as Mn1 counts that element's sites, in the structure's order.", "In our tests on oxides, the gap in r²SCAN with a U missed measured ones by 0.5 eV on average, and was about as often too wide as too narrow."], "caution": "Some of these results are doubtful; see the notes after them.", "values": {"magnetic_order": "antiferromagnetic", "kind_of_order_is_decided_in_this_method": true, "net_moment_μB_per_formula_unit": 0.0, "site_moments_μB": {"Mn1": [2.62, -2.62], "Mn2": [2.58, -2.58], "Mn3": [2.61, -2.61]}, "list_of_orders": [{"order": "the ground state's order (spins opposed in all of the Mn1–Mn1 pairs at 2.59 Å, all of the Mn2–Mn3 pairs at 2.62 Å and all of the Mn1–Mn2 pairs at 5.86 Å)", "energy_meV_per_magnetic_atom": -3.1}, {"order": "spins opposed in none of the Mn1–Mn1 pairs at 2.59 Å, all of the Mn2–Mn3 pairs at 2.62 Å and half of the Mn1–Mn2 pairs at 5.86 Å", "energy_meV_per_magnetic_atom": -2.6}, {"order": "spins opposed in all of the Mn1–Mn1 pairs at 2.59 Å, all of the Mn2–Mn3 pairs at 2.62 Å and 2/3 of the Mn1–Mn2 pairs at 5.86 Å", "energy_meV_per_magnetic_atom": -2.5}, {"order": "parallel spins", "energy_meV_per_magnetic_atom": 0}]}, "structure": {"cell": {"a": 10.116, "c": 8.438}, "sites": [["Ba", "3e", 0.3612, 0, 0], ["Ba", "3f", 0.3257, 0, 0.5], ["Ba", "6g", 0.0305, 0.6919, 0.7386], ["Sr", "1a", 0, 0, 0], ["Sr", "2d", "1/3", "2/3", 0.2474], ["Mn", "2c", 0, 0, 0.3472], ["Mn", "2d", "1/3", "2/3", 0.591], ["Mn", "2d", "1/3", "2/3", 0.9], ["O", "3f", 0.8567, 0, 0.5], ["O", "6g", 0.007, 0.1628, 0.2221], ["O", "6g", 0.1801, 0.5261, 0.7467], ["O", "6g", 0.1835, 0.6807, 0.0254], ["O", "6g", 0.1833, 0.6769, 0.4681]], "relaxed_in": "r²SCAN+U (U = 1.7 eV on Mn)", "starting_structure": "a guess, made by putting other elements into another crystal's structure, and relaxing or resizing it with learned potentials"}, "ground_state": {"method": "r²SCAN+U", "program": "dft", "energy_above_hull_meV_per_atom": 0}, "notes_on_the_results": {"notes": ["By their coarse meshes of k-points, the list's energies can be several meV off.", "Spins are opposed in all of the Mn1–Mn1 pairs at 2.58 Å and in all of the Mn2–Mn3 pairs at 2.61 Å.", "This is the lowest state found from 45 collinear starts. The list's distances and energies, per Mn, are from rougher runs with fewer k-points, on the structure relaxed from parallel spins. With the two compared states relaxed and with the full k-points, this state lies 3.6 meV per Mn below parallel spins. The list leaves out further states, from −2.5 up."]}}